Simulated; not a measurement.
{"formula": "Ba3Sn2N2", "space_group": "P2_1/m", "property": "plasma frequency and Fermi velocity", "method": {"name": "r²SCAN+rVV10", "program": "The DFT code and BoltzTraP2 26.3.1", "known_error": "In our tests on 28 metals, its plasma frequencies missed the measured ones by 13% in the median and were mostly too high, most of all in the magnets Fe and FeSn, at 1.7 and 2.6 times the measured."}, "notes": ["BoltzTraP2 interpolated the bands from 384 irreducible k-points. The sums over the Fermi surface are at 300 K, without spin–orbit coupling. The plasma frequency is Drude's, unscreened. All electrons are taken to have one mean free path λ, which isn't calculated. Correlations that make electrons heavier are left out."], "caution": "Some of these results are doubtful; see the notes after them.", "structure": {"cell": {"a": 9.908, "b": 4.18, "c": 10.455, "beta": 112.44}, "sites": [["Ba", "2e", 0.02, 0.25, 0.1677], ["Ba", "2e", 0.633, 0.25, 0.8607], ["Ba", "2e", 0.8267, 0.25, 0.4466], ["Sn", "2e", 0.261, 0.25, 0.8468], ["Sn", "2e", 0.4077, 0.25, 0.4372], ["N", "2e", 0.0671, 0.25, 0.6699], ["N", "2e", 0.1774, 0.25, 0.005]], "relaxed_in": "r²SCAN+rVV10", "starting_structure": "a calculated one from the Open Quantum Materials Database"}, "values": {"plasma_frequency_eV": 2.03, "rms_fermi_velocity_1e5_m_per_s": 4.98, "resistivity_times_mean_free_path_1e-16_ohm_m2": 59.9, "lowest_plasma_frequency_eV": 0.51, "highest_plasma_frequency_eV": 3.41, "resistivity_times_mean_free_path_along_best_axis_1e-16_ohm_m2": 21.2, "resistivity_times_mean_free_path_along_worst_axis_1e-16_ohm_m2": 961}, "ground_state": {"method": "r²SCAN+rVV10", "program": "dft", "energy_above_hull_meV_per_atom": 72, "magnetic_order": "none"}, "notes_on_the_results": {"notes": ["The plasma frequency is 3.41 eV along b, 0.65 at 11° from [10−1] and 0.51 at 8° from [101], with a root mean square of 2.03. On their own k-mesh, these sums have 0.18 states per eV and atom at the Fermi level.", "The resistivity times λ is 21.2 × 10⁻¹⁶ Ω m² along b, 535 at 7° from [10−1] and 961 at 3° from [101], with a harmonic mean of 59.9.", "Its free electrons move almost only along one direction. Such a metal often opens a gap by a Peierls distortion, which needs a larger cell or less symmetry than the relaxation allows."]}, "run_times": {"this_property": ["r²SCAN+rVV10 single point with band energies, 5 runs (14 atoms, 120 k-points): from 15 s (bands at 59 k-points) to 86 s (bands at 320 k-points) on 16 vCPUs, summing to 3.5 min.", "BoltzTraP2, band interpolation and Boltzmann transport, 3 runs (14 atoms, 4 bands): from 2 s (59 irreducible k-points) to 3 s (384 irreducible k-points) on 4 vCPUs (AMD EPYC), summing to 8 s.", "Together these used 56 vCPU-minutes."]}}